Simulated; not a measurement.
{"formula": "La3FeSi3", "space_group": "C2/m", "property": "electric field gradients and quadrupole couplings", "method": {"name": "r²SCAN", "program": "dft", "known_error": "In our tests on 74 crystals, none a known magnet or with a U, 83 quadrupole couplings lay typically 10% from the measured ones, but small ones can be far off, and in four salts with nearly degenerate d orbitals Fe's Mössbauer splittings were mostly 1.6 to 3 times too large."}, "notes": ["The gradients are for atoms at rest. Vzz is the tensor's principal value of largest size. A coupling is the size of eQVzz/h, for the isotope's tabulated quadrupole moment Q (Stone, IAEA, INDC(NDS)-0833, 2021). A site's number counts its element's sites in the structure's order.", "The gradients are those of the magnetic state, whose order, uneven filling of the orbitals or slight distortion can give a site a gradient or an asymmetry that the structure's symmetry forbids. Where it makes a site's atoms differ, the largest is given. An NQR line leaves out the hyperfine field of that order, which would split it.", "The remaining notes are on the crystal's structure and ground state.", "r²SCAN puts the magnetic metals Cr, Fe and Co too low in energy beside many of their compounds, so one that has been made can seem unstable, most of all where that element is among its competing phases.", "r²SCAN can give a metal moments that are too large, or that the real one lacks, and can choose the wrong order."], "caution": "Some of these results are doubtful; see the notes after them.", "structure": {"cell": {"a": 11.515, "b": 4.362, "c": 14.2, "beta": 111.18}, "sites": [["La", "4i", 0.0251, 0, 0.3832], ["La", "4i", 0.1075, 0, 0.9206], ["La", "4i", 0.248, 0, 0.2262], ["Fe", "4i", 0.2637, 0, 0.5935], ["Si", "4i", 0.3342, 0, 0.4521], ["Si", "4i", 0.4036, 0, 0.9247], ["Si", "4i", 0.4437, 0, 0.762]], "relaxed_in": "r²SCAN", "starting_structure": "a guess, made by putting other elements into another crystal's structure, and relaxing or resizing it with learned potentials"}, "values": {"sites": {"La1": {"Vzz_1e21_V_per_m2": 7.75, "asymmetry": 0.15, "Vzz_axis": "at 51° to its shortest bond (to Si)", "isotope": "139La", "quadrupole_coupling_size_MHz": 38.6, "highest_NQR_line_MHz": 8.25}, "La2": {"Vzz_1e21_V_per_m2": -2.52, "asymmetry": 0.69, "Vzz_axis": "at 59° to its shortest bond (to Si)", "isotope": "139La", "quadrupole_coupling_size_MHz": 12.6, "highest_NQR_line_MHz": 2.56}, "La3": {"Vzz_1e21_V_per_m2": -5.6, "asymmetry": 0.22, "Vzz_axis": "towards a neighbouring Si", "isotope": "139La", "quadrupole_coupling_size_MHz": 27.9, "highest_NQR_line_MHz": 5.95}, "Fe": {"Vzz_1e21_V_per_m2": -0.75, "asymmetry": 0.41}, "Si1": {"Vzz_1e21_V_per_m2": 2.82, "asymmetry": 0.07}, "Si2": {"Vzz_1e21_V_per_m2": -3.04, "asymmetry": 0.72}, "Si3": {"Vzz_1e21_V_per_m2": 3.25, "asymmetry": 0.25}}}, "ground_state": {"method": "r²SCAN", "program": "dft", "energy_above_hull_meV_per_atom": 54, "magnetic_order": "antiferromagnetic"}, "notes_on_the_results": {"notes": ["At Fe, Si1, Si2 and Si3, a coarser mesh of k-points may change the gradient by up to a quarter, or by 0.04 × 10²¹ V/m² where it is small.", "The remaining notes are on the crystal's structure and ground state.", "A non-collinear magnetic order, of which none was calculated, is likely to be lower.", "In its magnetic order, a distortion strains the crystal by up to 0.3% and shifts atoms by up to 0.05 Å, which is averaged out in the structure that is given."]}, "run_times": {"this_property": ["r²SCAN single point with electric field gradients, 2 runs (28 atoms, spin-polarised): 3.9 min (100 k-points) and 10 min (162 k-points) on 16 vCPUs (Intel Xeon)."]}}